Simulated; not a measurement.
{"material": "amorphous Si₀.₈Nb₀.₂O₂.₁ on GaN", "family": "amorphous insulators on GaN and silicon carbide", "design": {"channel": "GaN", "host": "Si", "guest": "Nb", "share": 0.2, "nitrogen": 0}, "what": "one cell of amorphous Si₀.₈Nb₀.₂O₂.₁", "formula": "Nb8O84Si32", "method": "Quenched from the melt with the learned potential PET-MAD, which also gave the vibrations, and relaxed with its cell in r²SCAN (our DFT code). The gap with vibrations is from one snapshot, so its difference from the gap at rest is noisy. A gap is at Γ. It passes over one filled level for every 20 anions, and up to as many empty ones that are spread over fewer than ten atoms. The optical permittivity is from r²SCAN in VASP.", "check_against_measurements": {"summary": "Barriers for holes were compared with 18 photoemission values from three groups, mostly of simple oxides on GaN. A change of insulator within one group's values was 0.63 eV off, against 1.03 eV for predicting no change, but among the metal oxides alone it was hardly better than predicting no change. Barriers for electrons failed the same check (1.6 eV off, no better than no change), and oxynitrides, the interface's own dipole and the other properties are unchecked.", "properties": {"barrier for holes": {"bar": "missed, with an error in a change of 0.63 eV, where 0.5 was allowed and predicting no change gives 1.03", "least_change_taken_as_resolved": "0.65 eV"}}, "failed": {"barrier for electrons": "an error in a change of 1.63 eV, against a bar of 0.50 and 1.60 for predicting no change"}}, "known_limit": "Against 12 measured cases on GaN and SiC, ten of this method's conduction edges were within about 0.8 eV, as often high as low. MgO's was about 3 eV too low, and that of an oxide of Al and Ti 1.5 eV too high. So a change in the barrier for electrons between insulators was no better than predicting none.", "caveats": ["By our own rule, a cell is partly crystallised if its cations' strongest Bragg peak is over half a perfect crystal's. Glassy ones have 0.15 to 0.4 of it, and some lie between.", "The hybrid's gaps of these glasses can miss those of real films by about 2 eV either way. Silica's is 9.9 eV against a measured 8.9 (Afanas'ev and Stesmans, 2000), and MgO's barriers on GaN are 2.3 eV for holes and 0.1 for electrons, against a measured 1.2 and 2.8 (Supardan and colleagues, 2019)."], "quench_ps": 13.8, "partly_crystallised": false, "density_g_cm3": 2.723, "optical_permittivity_zz": 2.462, "gap_ev": {"r2scan": 4.605, "hse06": 5.778, "dielectric_dependent_pbe0": 8.119, "dielectric_dependent_pbe0_with_vibrations": 7.855}, "cations": {"Nb": {"anions_around": 5.375, "median_bond_angstrom": 1.934}, "Si": {"anions_around": 4.0, "median_bond_angstrom": 1.624}}, "largest_force_left_ev_angstrom": 0.06, "structure_from_learned_potential": {"lattice_angstrom": [[12.189, 0.0, 0.0], [0.0, 12.189, 0.0], [0.0, 0.0, 12.189]], "sites_fractional": [["Nb", 0.3843, 0.7054, 0.6846], ["Si", 0.4147, 0.4994, 0.3236], ["O", 0.6837, 0.7831, 0.1523], ["Si", 0.8297, 0.2367, 0.8369], ["O", 0.7518, 0.5786, 0.188], ["O", 0.6211, 0.4702, 0.9081], ["O", 0.1121, 0.5346, 0.5868], ["Si", 0.6537, 0.92, 0.4373], ["Si", 0.6439, 0.0547, 0.0463], ["O", 0.4804, 0.8007, 0.216], ["Si", 0.0618, 0.4848, 0.2537], ["O", 0.3476, 0.3671, 0.1018], ["Nb", 0.0634, 0.9796, 0.0436], ["O", 0.0607, 0.3219, 0.5775], ["O", 0.4173, 0.2422, 0.4165], ["O", 0.2612, 0.2482, 0.2584], ["Si", 0.7398, 0.219, 0.6048], ["O", 0.2145, 0.9886, 0.7506], ["O", 0.3618, 0.8457, 0.3835], ["Si", 0.755, 0.6835, 0.1038], ["O", 0.2704, 0.317, 0.5483], ["O", 0.8855, 0.4757, 0.6344], ["O", 0.5053, 0.9633, 0.745], ["O", 0.0566, 0.8493, 0.726], ["O", 0.5191, 0.7889, 0.011], ["Si", 0.4066, 0.7951, 0.9431], ["O", 0.9049, 0.2458, 0.0965], ["O", 0.5475, 0.9569, 0.366], ["Nb", 0.9038, 0.8237, 0.7069], ["O", 0.5519, 0.3243, 0.0397], ["O", 0.0522, 0.8049, 0.417], ["Nb", 0.0053, 0.4495, 0.499], ["Si", 0.8159, 0.4632, 0.1608], ["O", 0.3836, 0.9235, 0.9202], ["O", 0.1209, 0.9513, 0.5515], ["Si", 0.5109, 0.9419, 0.615], ["O", 0.138, 0.4206, 0.1657], ["O", 0.6579, 0.7858, 0.4471], ["Si", 0.4724, 0.341, 0.1442], ["Si", 0.9753, 0.767, 0.1469], ["O", 0.6314, 0.9647, 0.5623], ["O", 0.8089, 0.4584, 0.027], ["O", 0.9636, 0.0244, 0.4128], ["Si", 0.2163, 0.7759, 0.095], ["O", 0.6229, 0.1769, 0.6544], ["Si", 0.168, 0.5237, 0.7058], ["O", 0.7064, 0.6453, 0.9861], ["Si", 0.1759, 0.3031, 0.6416], ["O", 0.9116, 0.8898, 0.5641], ["O", 0.5512, 0.0975, 0.9543], ["O", 0.7596, 0.9752, 0.3836], ["O", 0.0683, 0.4103, 0.3651], ["O", 0.4742, 0.3285, 0.6101], ["Si", 0.8409, 0.0802, 0.3985], ["O", 0.7944, 0.1514, 0.5038], ["Nb", 0.9273, 0.59, 0.7536], ["O", 0.499, 0.4413, 0.2336], ["O", 0.8067, 0.5252, 0.826], ["O", 0.2666, 0.8098, 0.6496], ["Si", 0.5141, 0.2413, 0.6993], ["Nb", 0.0195, 0.2296, 0.9846], ["Si", 0.8027, 0.2233, 0.1778], ["O", 0.946, 0.9365, 0.949], ["Si", 0.7368, 0.5265, 0.9373], ["O", 0.8246, 0.2181, 0.7068], ["Si", 0.1931, 0.1056, 0.8109], ["Si", 0.4191, 0.966, 0.401], ["O", 0.8595, 0.1191, 0.8937], ["O", 0.7102, 0.3464, 0.5789], ["O", 0.9378, 0.3059, 0.8694], ["O", 0.8764, 0.7274, 0.0702], ["O", 0.2943, 0.4602, 0.2879], ["O", 0.3009, 0.1228, 0.8892], ["O", 0.935, 0.7269, 0.2659], ["O", 0.2807, 0.5942, 0.7084], ["O", 0.4182, 0.9953, 0.5326], ["O", 0.9053, 0.721, 0.8312], ["O", 0.4167, 0.6332, 0.3301], ["O", 0.8158, 0.934, 0.7805], ["O", 0.705, 0.5587, 0.5342], ["O", 0.7066, 0.1499, 0.1146], ["Si", 0.6022, 0.3402, 0.917], ["O", 0.4281, 0.4539, 0.4484], ["O", 0.4935, 0.8085, 0.6027], ["Si", 0.2551, 0.3692, 0.1982], ["Si", 0.375, 0.1908, 0.3018], ["O", 0.0903, 0.0985, 0.897], ["O", 0.1749, 0.1914, 0.7126], ["O", 0.0756, 0.564, 0.794], ["O", 0.1994, 0.9065, 0.0655], ["O", 0.1018, 0.6082, 0.2911], ["O", 0.5772, 0.9698, 0.1236], ["O", 0.836, 0.157, 0.2897], ["O", 0.7295, 0.9774, 0.9788], ["O", 0.4265, 0.733, 0.8266], ["O", 0.1973, 0.3981, 0.7327], ["O", 0.3023, 0.735, 0.0011], ["O", 0.992, 0.8998, 0.1561], ["O", 0.5256, 0.3024, 0.8172], ["O", 0.9659, 0.5991, 0.446], ["Si", 0.0159, 0.6865, 0.3633], ["Si", 0.1672, 0.8982, 0.6655], ["O", 0.8593, 0.4119, 0.4469], ["O", 0.9402, 0.482, 0.2021], ["O", 0.271, 0.7526, 0.2129], ["O", 0.4981, 0.6164, 0.6298], ["Si", 0.8345, 0.9887, 0.8988], ["O", 0.7165, 0.7493, 0.6736], ["Si", 0.3946, 0.3374, 0.5058], ["Si", 0.0117, 0.9175, 0.48], ["Si", 0.5666, 0.8374, 0.1254], ["Nb", 0.6316, 0.693, 0.5726], ["O", 0.7618, 0.3492, 0.2073], ["O", 0.4679, 0.2235, 0.2101], ["O", 0.1325, 0.3097, 0.9921], ["O", 0.0928, 0.7242, 0.0945], ["O", 0.9168, 0.6842, 0.6328], ["Nb", 0.4376, 0.0555, 0.8554], ["O", 0.3625, 0.0597, 0.3245], ["O", 0.4246, 0.1483, 0.7253], ["O", 0.063, 0.1111, 0.1045], ["Si", 0.7829, 0.4519, 0.5481], ["Si", 0.3809, 0.7548, 0.2873], ["O", 0.7185, 0.2778, 0.8961]]}, "structure_after_r2scan": {"lattice_angstrom": [[12.292, 0.198, 0.143], [0.198, 12.181, -0.006], [0.143, -0.006, 12.164]], "sites_fractional": [["Nb", 0.3727, 0.707, 0.6849], ["Si", 0.4134, 0.5008, 0.3169], ["O", 0.6745, 0.7785, 0.16], ["Si", 0.8295, 0.2312, 0.8278], ["O", 0.7566, 0.5772, 0.1962], ["O", 0.6315, 0.4741, 0.9062], ["O", 0.0716, 0.5518, 0.6325], ["Si", 0.6588, 0.9079, 0.4424], ["Si", 0.6422, 0.0539, 0.0449], ["O", 0.4655, 0.8076, 0.2053], ["Si", 0.059, 0.4783, 0.2583], ["O", 0.3465, 0.3601, 0.102], ["Nb", 0.0618, 0.9828, 0.0407], ["O", 0.0701, 0.3393, 0.5836], ["O", 0.4331, 0.2377, 0.4156], ["O", 0.2725, 0.2491, 0.2697], ["Si", 0.7415, 0.2123, 0.5996], ["O", 0.2193, 0.9975, 0.7384], ["O", 0.3629, 0.8458, 0.3859], ["Si", 0.7553, 0.6825, 0.1124], ["O", 0.2782, 0.3175, 0.5426], ["O", 0.8708, 0.4808, 0.6319], ["O", 0.5015, 0.9633, 0.7458], ["O", 0.0734, 0.8503, 0.7196], ["O", 0.5228, 0.7883, 0.0055], ["Si", 0.4081, 0.7965, 0.9438], ["O", 0.8951, 0.2389, 0.0893], ["O", 0.5537, 0.9405, 0.3687], ["Nb", 0.9217, 0.8269, 0.7093], ["O", 0.5516, 0.3272, 0.0319], ["O", 0.0641, 0.8063, 0.4119], ["Nb", 0.9985, 0.4618, 0.5102], ["Si", 0.8161, 0.4575, 0.1673], ["O", 0.3836, 0.9262, 0.9244], ["O", 0.1263, 0.9598, 0.5411], ["Si", 0.51, 0.9369, 0.6163], ["O", 0.1372, 0.406, 0.1753], ["O", 0.6677, 0.7761, 0.4598], ["Si", 0.4727, 0.3387, 0.1386], ["Si", 0.972, 0.775, 0.1484], ["O", 0.6307, 0.9585, 0.5653], ["O", 0.8091, 0.4528, 0.0335], ["O", 0.9643, 0.0194, 0.4023], ["Si", 0.2146, 0.7798, 0.0996], ["O", 0.6265, 0.1761, 0.6552], ["Si", 0.1583, 0.5301, 0.7323], ["O", 0.7109, 0.644, 0.995], ["Si", 0.1862, 0.3132, 0.64], ["O", 0.9261, 0.8945, 0.5665], ["O", 0.5515, 0.0972, 0.9528], ["O", 0.7628, 0.9631, 0.3853], ["O", 0.0705, 0.4196, 0.3778], ["O", 0.4788, 0.3298, 0.6057], ["Si", 0.8389, 0.0695, 0.3918], ["O", 0.7938, 0.1415, 0.4982], ["Nb", 0.9351, 0.5895, 0.7555], ["O", 0.4968, 0.4406, 0.2248], ["O", 0.822, 0.5297, 0.8367], ["O", 0.2728, 0.8185, 0.6316], ["Si", 0.5184, 0.2461, 0.6989], ["Nb", 0.0139, 0.2329, 0.9779], ["Si", 0.7958, 0.2181, 0.1747], ["O", 0.9517, 0.9353, 0.9419], ["Si", 0.7434, 0.526, 0.9435], ["O", 0.828, 0.2125, 0.6974], ["Si", 0.195, 0.111, 0.8061], ["Si", 0.4259, 0.9611, 0.4022], ["O", 0.8584, 0.1138, 0.8839], ["O", 0.7142, 0.3388, 0.5685], ["O", 0.9331, 0.3016, 0.8594], ["O", 0.8735, 0.7306, 0.0785], ["O", 0.2937, 0.4663, 0.2832], ["O", 0.2974, 0.1235, 0.8879], ["O", 0.9362, 0.7377, 0.271], ["O", 0.256, 0.6157, 0.7249], ["O", 0.4211, 0.9942, 0.5331], ["O", 0.9339, 0.7223, 0.8324], ["O", 0.4158, 0.6346, 0.3227], ["O", 0.8163, 0.9245, 0.7812], ["O", 0.6878, 0.5448, 0.5207], ["O", 0.6993, 0.1505, 0.1128], ["Si", 0.6059, 0.3458, 0.9105], ["O", 0.4283, 0.4516, 0.4397], ["O", 0.4902, 0.805, 0.607], ["Si", 0.2583, 0.3663, 0.2042], ["Si", 0.388, 0.1882, 0.3027], ["O", 0.0894, 0.1024, 0.8897], ["O", 0.1803, 0.2032, 0.7127], ["O", 0.0684, 0.5471, 0.8309], ["O", 0.1962, 0.9106, 0.0695], ["O", 0.0959, 0.6047, 0.2814], ["O", 0.5759, 0.969, 0.1212], ["O", 0.8289, 0.1453, 0.2824], ["O", 0.7341, 0.9765, 0.9809], ["O", 0.4212, 0.7345, 0.8255], ["O", 0.2134, 0.4094, 0.7264], ["O", 0.307, 0.7387, 0.0093], ["O", 0.9828, 0.9084, 0.152], ["O", 0.5304, 0.3179, 0.81], ["O", 0.9782, 0.6106, 0.4534], ["Si", 0.0217, 0.691, 0.36], ["Si", 0.1742, 0.9075, 0.6541], ["O", 0.8646, 0.4197, 0.4436], ["O", 0.9393, 0.4692, 0.2083], ["O", 0.2615, 0.757, 0.2208], ["O", 0.468, 0.6088, 0.6141], ["Si", 0.8371, 0.9846, 0.897], ["O", 0.6761, 0.7021, 0.6933], ["Si", 0.4025, 0.3361, 0.501], ["Si", 0.0198, 0.9198, 0.4745], ["Si", 0.5622, 0.8371, 0.1222], ["Nb", 0.6132, 0.6766, 0.573], ["O", 0.7592, 0.3452, 0.2122], ["O", 0.4752, 0.2213, 0.205], ["O", 0.1161, 0.3218, 0.9849], ["O", 0.0915, 0.7325, 0.0957], ["O", 0.8958, 0.6944, 0.6396], ["Nb", 0.4376, 0.057, 0.8576], ["O", 0.3763, 0.0576, 0.3234], ["O", 0.4306, 0.1573, 0.7329], ["O", 0.0639, 0.1158, 0.0977], ["Si", 0.777, 0.4492, 0.5425], ["Si", 0.3755, 0.7578, 0.2855], ["O", 0.7182, 0.2751, 0.888]]}, "run_times": ["r²SCAN and HSE06 on the channel's crystal in our DFT code (4 atoms): 11 s on 16 vCPUs (Intel Xeon).", "melt, quench and vibrations of the glass with PET-MAD, 6 runs (124 atoms): 2,899 to 3,081 s each on 4 vCPUs (AMD EPYC).", "r²SCAN relaxation of the glass in our DFT code, 6 runs (124 atoms): 140 to 520 s each on 16 vCPUs (AMD EPYC, Intel Xeon).", "levels of the glass in our DFT code, once with HSE06 and twice with dielectric-dependent PBE0, 6 runs (124 atoms): 265 to 949 s each on 16 vCPUs (AMD EPYC, Intel Xeon).", "melt and quench of the insulator on the channel with PET-MAD, 10 runs (301 atoms): 733 to 3,755 s each on 16 vCPUs (AMD EPYC, Intel Xeon).", "r²SCAN relaxation of the stack in our DFT code, 10 runs (391 atoms): 423 to 1,255 s each on 16 vCPUs (AMD EPYC, Intel Xeon)."]}